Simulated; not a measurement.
{"formula": "Ca5Ga6O14", "space_group": "Cmc2_1", "property": "shifts of the vibrations at Γ with pressure", "method": {"name": "harmonic modes at Γ, from force constants by perturbation theory in r²SCAN, in cells with 2% less and more volume, with the shape and atoms relaxed", "program": "The DFT code, with our own scripts for the modes and their slopes", "known_error": "In our tests on 14 insulators without moments, half of 62 measured slopes, all under 10 cm⁻¹ per GPa, were met within 0.4, and nine in ten within 1.1."}, "notes": ["A Grüneisen parameter is −d ln ν/d ln V, and a slope is that times the frequency over the bulk modulus, both at zero pressure and 0 K.", "In our tests, two codes' Grüneisen parameters differed by up to 0.15 for lines above 170 cm⁻¹, and mostly by up to 0.4 for those from 90 to 150, and none under 90 was compared. For a line near 90 cm⁻¹ that pressure softens fast, they were −5.9 and −4.4.", "Polar modes are taken at their transverse frequencies.", "The remaining notes are on the crystal's structure and ground state.", "The gap in r²SCAN is typically 20 to 30% too narrow, by our tests."], "values": {"highest_mode_slope_cm-1_per_GPa": 7.6, "highest_mode_gruneisen_parameter": 1.03, "least_gruneisen_parameter_of_modes_from_50_cm-1": -1.7, "modes": [{"frequency_cm-1": 59, "symmetry": "A2", "allowed_in": "Raman", "gruneisen_parameter": 0.0, "slope_cm-1_per_GPa": 0.0, "kinetic_energy_and_motion": "Ga 56%, O 27%, Ca 17%"}, {"frequency_cm-1": 75, "symmetry": "A1", "allowed_in": "Raman and infrared", "gruneisen_parameter": -0.7, "slope_cm-1_per_GPa": -0.5, "kinetic_energy_and_motion": "Ga 66%, O 28%"}, {"frequency_cm-1": 76, "symmetry": "B1", "allowed_in": "Raman and infrared", "gruneisen_parameter": -1.1, "slope_cm-1_per_GPa": -0.8, "kinetic_energy_and_motion": "Ca 39%, O 36%, Ga 26%"}, {"frequency_cm-1": 81, "symmetry": "A2", "allowed_in": "Raman", "gruneisen_parameter": 1.8, "slope_cm-1_per_GPa": 1.4, "kinetic_energy_and_motion": "Ca 60%, O 28%"}, {"frequency_cm-1": 91, "symmetry": "B2", "allowed_in": "Raman and infrared", "gruneisen_parameter": -1.7, "slope_cm-1_per_GPa": -1.5, "kinetic_energy_and_motion": "Ga 58%, O 30%"}, {"frequency_cm-1": 97, "symmetry": "A2", "allowed_in": "Raman", "gruneisen_parameter": -0.3, "slope_cm-1_per_GPa": -0.3, "kinetic_energy_and_motion": "Ga 46%, Ca 32%, O 22%"}, {"frequency_cm-1": 98, "symmetry": "A1", "allowed_in": "Raman and infrared", "gruneisen_parameter": 1.5, "slope_cm-1_per_GPa": 1.4, "kinetic_energy_and_motion": "Ga 49%, O 26%, Ca 25%"}, {"frequency_cm-1": 99, "symmetry": "B1", "allowed_in": "Raman and infrared", "gruneisen_parameter": 0.7, "slope_cm-1_per_GPa": 0.7, "kinetic_energy_and_motion": "Ga 43%, Ca 39%, O 18%"}, {"frequency_cm-1": 110, "symmetry": "A1", "allowed_in": "Raman and infrared", "gruneisen_parameter": 0.9, "slope_cm-1_per_GPa": 0.9, "kinetic_energy_and_motion": "Ga 45%, O 35%, Ca 20%"}, {"frequency_cm-1": 111, "symmetry": "B2", "allowed_in": "Raman and infrared", "gruneisen_parameter": 1.1, "slope_cm-1_per_GPa": 1.2, "kinetic_energy_and_motion": "Ca 43%, Ga 32%, O 25%"}, {"frequency_cm-1": 112, "symmetry": "A2", "allowed_in": "Raman", "gruneisen_parameter": 0.5, "slope_cm-1_per_GPa": 0.5, "kinetic_energy_and_motion": "Ca 49%, Ga 29%, O 22%"}, {"frequency_cm-1": 115, "symmetry": "A1", "allowed_in": "Raman and infrared", "gruneisen_parameter": 0.4, "slope_cm-1_per_GPa": 0.5, "kinetic_energy_and_motion": "Ca 60%, O 21%, Ga 19%"}, {"frequency_cm-1": 116, "symmetry": "B1", "allowed_in": "Raman and infrared", "gruneisen_parameter": 0.8, "slope_cm-1_per_GPa": 0.9, "kinetic_energy_and_motion": "Ca 47%, O 31%, Ga 22%"}, {"frequency_cm-1": 119, "symmetry": "B2", "allowed_in": "Raman and infrared", "gruneisen_parameter": 0.2, "slope_cm-1_per_GPa": 0.2, "kinetic_energy_and_motion": "O 37%, Ga 35%, Ca 28%"}, {"frequency_cm-1": 123, "symmetry": "A2", "allowed_in": "Raman", "gruneisen_parameter": 0.0, "slope_cm-1_per_GPa": 0.0, "kinetic_energy_and_motion": "Ca 45%, Ga 36%, O 20%"}, {"frequency_cm-1": 125, "symmetry": "B1", "allowed_in": "Raman and infrared", "gruneisen_parameter": 0.2, "slope_cm-1_per_GPa": 0.3, "kinetic_energy_and_motion": "Ga 52%, O 27%, Ca 20%"}, {"frequency_cm-1": 128, "symmetry": "B2", "allowed_in": "Raman and infrared", "gruneisen_parameter": 0.8, "slope_cm-1_per_GPa": 1.0, "kinetic_energy_and_motion": "Ga 39%, Ca 34%, O 26%"}, {"frequency_cm-1": 131, "symmetry": "A2", "allowed_in": "Raman", "gruneisen_parameter": 1.3, "slope_cm-1_per_GPa": 1.6, "kinetic_energy_and_motion": "Ca 57%, Ga 30%"}, {"frequency_cm-1": 132, "symmetry": "A1", "allowed_in": "Raman and infrared", "gruneisen_parameter": 0.9, "slope_cm-1_per_GPa": 1.1, "kinetic_energy_and_motion": "Ca 39%, Ga 36%, O 25%"}, {"frequency_cm-1": 136, "symmetry": "B1", "allowed_in": "Raman and infrared", "gruneisen_parameter": 0.5, "slope_cm-1_per_GPa": 0.7, "kinetic_energy_and_motion": "Ca 61%, Ga 21%, O 17%"}, {"frequency_cm-1": 140, "symmetry": "B2", "allowed_in": "Raman and infrared", "gruneisen_parameter": 1.2, "slope_cm-1_per_GPa": 1.6, "kinetic_energy_and_motion": "Ga 40%, Ca 40%, O 20%"}, {"frequency_cm-1": 144, "symmetry": "A2", "allowed_in": "Raman", "gruneisen_parameter": 0.8, "slope_cm-1_per_GPa": 1.1, "kinetic_energy_and_motion": "Ga 49%, Ca 27%, O 24%"}, {"frequency_cm-1": 146, "symmetry": "A1", "allowed_in": "Raman and infrared", "gruneisen_parameter": -0.1, "slope_cm-1_per_GPa": -0.2, "kinetic_energy_and_motion": "Ga 36%, O 33%, Ca 31%"}, {"frequency_cm-1": 148, "symmetry": "A2", "allowed_in": "Raman", "gruneisen_parameter": 0.1, "slope_cm-1_per_GPa": 0.1, "kinetic_energy_and_motion": "O 44%, Ga 28%, Ca 28%"}, {"frequency_cm-1": 153, "symmetry": "B2", "allowed_in": "Raman and infrared", "gruneisen_parameter": -0.2, "slope_cm-1_per_GPa": -0.2, "kinetic_energy_and_motion": "O 47%, Ga 31%, Ca 22%"}, {"frequency_cm-1": 154, "symmetry": "B1", "allowed_in": "Raman and infrared", "gruneisen_parameter": 1.1, "slope_cm-1_per_GPa": 1.6, "kinetic_energy_and_motion": "Ca 52%, Ga 29%, O 19%"}, {"frequency_cm-1": 157, "symmetry": "A1", "allowed_in": "Raman and infrared", "gruneisen_parameter": 0.3, "slope_cm-1_per_GPa": 0.5, "kinetic_energy_and_motion": "Ga 38%, Ca 31%, O 31%"}, {"frequency_cm-1": 165, "symmetry": "B1", "allowed_in": "Raman and infrared", "gruneisen_parameter": 0.6, "slope_cm-1_per_GPa": 0.9, "kinetic_energy_and_motion": "Ga 38%, Ca 32%, O 31%"}, {"frequency_cm-1": 167, "symmetry": "A1", "allowed_in": "Raman and infrared", "gruneisen_parameter": 1.4, "slope_cm-1_per_GPa": 2.2, "kinetic_energy_and_motion": "Ca 55%, Ga 27%, O 19%"}, {"frequency_cm-1": 168, "symmetry": "B2", "allowed_in": "Raman and infrared", "gruneisen_parameter": 0.8, "slope_cm-1_per_GPa": 1.3, "kinetic_energy_and_motion": "Ga 47%, Ca 28%, O 25%"}, {"frequency_cm-1": 171, "symmetry": "B2", "allowed_in": "Raman and infrared", "gruneisen_parameter": 0.42, "slope_cm-1_per_GPa": 0.7, "kinetic_energy_and_motion": "Ga 56%, Ca 23%, O 21%"}, {"frequency_cm-1": 172, "symmetry": "B1", "allowed_in": "Raman and infrared", "gruneisen_parameter": 0.86, "slope_cm-1_per_GPa": 1.4, "kinetic_energy_and_motion": "Ca 55%, O 24%, Ga 21%"}, {"frequency_cm-1": 173, "symmetry": "A2", "allowed_in": "Raman", "gruneisen_parameter": 0.55, "slope_cm-1_per_GPa": 0.9, "kinetic_energy_and_motion": "Ga 39%, Ca 34%, O 26%"}, {"frequency_cm-1": 176, "symmetry": "A1", "allowed_in": "Raman and infrared", "gruneisen_parameter": 0.29, "slope_cm-1_per_GPa": 0.5, "kinetic_energy_and_motion": "O 46%, Ga 39%"}, {"frequency_cm-1": 179, "symmetry": "B2", "allowed_in": "Raman and infrared", "gruneisen_parameter": 0.81, "slope_cm-1_per_GPa": 1.4, "kinetic_energy_and_motion": "Ga 54%, O 32%"}, {"frequency_cm-1": 180, "symmetry": "B1", "allowed_in": "Raman and infrared", "gruneisen_parameter": 0.84, "slope_cm-1_per_GPa": 1.4, "kinetic_energy_and_motion": "Ga 69%, Ca 16%"}, {"frequency_cm-1": 184, "symmetry": "A1", "allowed_in": "Raman and infrared", "gruneisen_parameter": 0.84, "slope_cm-1_per_GPa": 1.4, "kinetic_energy_and_motion": "O 43%, Ga 39%, Ca 18%"}, {"frequency_cm-1": 185, "symmetry": "A2", "allowed_in": "Raman", "gruneisen_parameter": 0.93, "slope_cm-1_per_GPa": 1.6, "kinetic_energy_and_motion": "Ga 62%, O 22%, Ca 15%"}, {"frequency_cm-1": 186, "symmetry": "B2", "allowed_in": "Raman and infrared", "gruneisen_parameter": 0.82, "slope_cm-1_per_GPa": 1.4, "kinetic_energy_and_motion": "Ga 48%, O 38%"}, {"frequency_cm-1": 193, "symmetry": "A2", "allowed_in": "Raman", "gruneisen_parameter": 0.48, "slope_cm-1_per_GPa": 0.9, "kinetic_energy_and_motion": "Ga 51%, Ca 36%"}, {"frequency_cm-1": 194, "symmetry": "B2", "allowed_in": "Raman and infrared", "gruneisen_parameter": 1.58, "slope_cm-1_per_GPa": 2.9, "kinetic_energy_and_motion": "O 40%, Ga 31%, Ca 29%"}, {"frequency_cm-1": 198, "symmetry": "A1", "allowed_in": "Raman and infrared", "gruneisen_parameter": 0.34, "slope_cm-1_per_GPa": 0.6, "kinetic_energy_and_motion": "Ga 40%, O 37%, Ca 24%"}, {"frequency_cm-1": 201, "symmetry": "B1", "allowed_in": "Raman and infrared", "gruneisen_parameter": 0.46, "slope_cm-1_per_GPa": 0.9, "kinetic_energy_and_motion": "Ga 72%, O 18%"}, {"frequency_cm-1": 201, "symmetry": "A2", "allowed_in": "Raman", "gruneisen_parameter": 1.29, "slope_cm-1_per_GPa": 2.4, "kinetic_energy_and_motion": "O 41%, Ca 39%, Ga 19%"}, {"frequency_cm-1": 211, "symmetry": "B1", "allowed_in": "Raman and infrared", "gruneisen_parameter": 0.67, "slope_cm-1_per_GPa": 1.3, "kinetic_energy_and_motion": "Ca 41%, Ga 33%, O 26%"}, {"frequency_cm-1": 213, "symmetry": "B2", "allowed_in": "Raman and infrared", "gruneisen_parameter": 0.38, "slope_cm-1_per_GPa": 0.8, "kinetic_energy_and_motion": "O 35%, Ga 33%, Ca 31%"}, {"frequency_cm-1": 215, "symmetry": "A1", "allowed_in": "Raman and infrared", "gruneisen_parameter": 1.29, "slope_cm-1_per_GPa": 2.6, "kinetic_energy_and_motion": "Ga 40%, Ca 36%, O 24%"}, {"frequency_cm-1": 216, "symmetry": "A2", "allowed_in": "Raman", "gruneisen_parameter": 0.61, "slope_cm-1_per_GPa": 1.2, "kinetic_energy_and_motion": "Ga 60%, O 22%, Ca 18%"}, {"frequency_cm-1": 219, "symmetry": "A1", "allowed_in": "Raman and infrared", "gruneisen_parameter": 0.58, "slope_cm-1_per_GPa": 1.2, "kinetic_energy_and_motion": "Ga 52%, O 30%, Ca 17%"}, {"frequency_cm-1": 221, "symmetry": "B2", "allowed_in": "Raman and infrared", "gruneisen_parameter": 1.78, "slope_cm-1_per_GPa": 3.7, "kinetic_energy_and_motion": "O 44%, Ga 32%, Ca 24%"}, {"frequency_cm-1": 222, "symmetry": "B1", "allowed_in": "Raman and infrared", "gruneisen_parameter": 1.18, "slope_cm-1_per_GPa": 2.5, "kinetic_energy_and_motion": "Ca 44%, O 31%, Ga 24%"}, {"frequency_cm-1": 226, "symmetry": "A1", "allowed_in": "Raman and infrared", "gruneisen_parameter": 1.16, "slope_cm-1_per_GPa": 2.5, "kinetic_energy_and_motion": "Ga 38%, O 37%, Ca 25%"}, {"frequency_cm-1": 227, "symmetry": "B2", "allowed_in": "Raman and infrared", "gruneisen_parameter": 0.74, "slope_cm-1_per_GPa": 1.6, "kinetic_energy_and_motion": "Ca 36%, O 32%, Ga 32%"}, {"frequency_cm-1": 229, "symmetry": "A1", "allowed_in": "Raman and infrared", "gruneisen_parameter": 1.24, "slope_cm-1_per_GPa": 2.7, "kinetic_energy_and_motion": "O 54%, Ca 23%, Ga 23%"}, {"frequency_cm-1": 234, "symmetry": "B2", "allowed_in": "Raman and infrared", "gruneisen_parameter": 1.5, "slope_cm-1_per_GPa": 3.3, "kinetic_energy_and_motion": "Ca 43%, Ga 32%, O 25%"}, {"frequency_cm-1": 238, "symmetry": "B2", "allowed_in": "Raman and infrared", "gruneisen_parameter": 1.29, "slope_cm-1_per_GPa": 2.9, "kinetic_energy_and_motion": "O 58%, Ga 23%, Ca 19%"}, {"frequency_cm-1": 239, "symmetry": "B1", "allowed_in": "Raman and infrared", "gruneisen_parameter": 0.86, "slope_cm-1_per_GPa": 1.9, "kinetic_energy_and_motion": "O 47%, Ga 44%"}, {"frequency_cm-1": 243, "symmetry": "A1", "allowed_in": "Raman and infrared", "gruneisen_parameter": 1.95, "slope_cm-1_per_GPa": 4.5, "kinetic_energy_and_motion": "Ca 43%, O 39%, Ga 18%"}, {"frequency_cm-1": 246, "symmetry": "A2", "allowed_in": "Raman", "gruneisen_parameter": 0.96, "slope_cm-1_per_GPa": 2.2, "kinetic_energy_and_motion": "O 59%, Ca 21%, Ga 20%"}, {"frequency_cm-1": 250, "symmetry": "B1", "allowed_in": "Raman and infrared", "gruneisen_parameter": 1.13, "slope_cm-1_per_GPa": 2.7, "kinetic_energy_and_motion": "O 54%, Ga 25%, Ca 20%"}, {"frequency_cm-1": 256, "symmetry": "A2", "allowed_in": "Raman", "gruneisen_parameter": 0.97, "slope_cm-1_per_GPa": 2.4, "kinetic_energy_and_motion": "Ca 36%, O 35%, Ga 29%"}, {"frequency_cm-1": 261, "symmetry": "B2", "allowed_in": "Raman and infrared", "gruneisen_parameter": 1.22, "slope_cm-1_per_GPa": 3.0, "kinetic_energy_and_motion": "Ca 55%, O 24%, Ga 21%"}, {"frequency_cm-1": 261, "symmetry": "A1", "allowed_in": "Raman and infrared", "gruneisen_parameter": 1.32, "slope_cm-1_per_GPa": 3.2, "kinetic_energy_and_motion": "O 46%, Ca 35%, Ga 19%"}, {"frequency_cm-1": 269, "symmetry": "A1", "allowed_in": "Raman and infrared", "gruneisen_parameter": 1.56, "slope_cm-1_per_GPa": 4.0, "kinetic_energy_and_motion": "Ca 52%, O 33%, Ga 15%"}, {"frequency_cm-1": 272, "symmetry": "B1", "allowed_in": "Raman and infrared", "gruneisen_parameter": 1.34, "slope_cm-1_per_GPa": 3.4, "kinetic_energy_and_motion": "O 57%, Ga 23%, Ca 19%"}, {"frequency_cm-1": 272, "symmetry": "A2", "allowed_in": "Raman", "gruneisen_parameter": 1.37, "slope_cm-1_per_GPa": 3.5, "kinetic_energy_and_motion": "O 63%, Ca 24%"}, {"frequency_cm-1": 273, "symmetry": "B2", "allowed_in": "Raman and infrared", "gruneisen_parameter": 1.55, "slope_cm-1_per_GPa": 4.0, "kinetic_energy_and_motion": "Ca 58%, O 24%, Ga 18%"}, {"frequency_cm-1": 276, "symmetry": "A1", "allowed_in": "Raman and infrared", "gruneisen_parameter": 0.75, "slope_cm-1_per_GPa": 2.0, "kinetic_energy_and_motion": "Ca 45%, O 40%"}, {"frequency_cm-1": 282, "symmetry": "A2", "allowed_in": "Raman", "gruneisen_parameter": 0.83, "slope_cm-1_per_GPa": 2.2, "kinetic_energy_and_motion": "Ca 40%, O 39%, Ga 22%"}, {"frequency_cm-1": 283, "symmetry": "B1", "allowed_in": "Raman and infrared", "gruneisen_parameter": 1.02, "slope_cm-1_per_GPa": 2.7, "kinetic_energy_and_motion": "Ca 49%, O 39%"}, {"frequency_cm-1": 286, "symmetry": "A2", "allowed_in": "Raman", "gruneisen_parameter": 1.11, "slope_cm-1_per_GPa": 3.0, "kinetic_energy_and_motion": "O 67%, Ca 27%"}, {"frequency_cm-1": 286, "symmetry": "B2", "allowed_in": "Raman and infrared", "gruneisen_parameter": 0.67, "slope_cm-1_per_GPa": 1.8, "kinetic_energy_and_motion": "O 52%, Ca 32%, Ga 16%"}, {"frequency_cm-1": 296, "symmetry": "B2", "allowed_in": "Raman and infrared", "gruneisen_parameter": 0.99, "slope_cm-1_per_GPa": 2.8, "kinetic_energy_and_motion": "O 50%, Ca 29%, Ga 21%"}, {"frequency_cm-1": 296, "symmetry": "B1", "allowed_in": "Raman and infrared", "gruneisen_parameter": 1.06, "slope_cm-1_per_GPa": 3.0, "kinetic_energy_and_motion": "O 71%, Ca 25%"}, {"frequency_cm-1": 303, "symmetry": "A1", "allowed_in": "Raman and infrared", "gruneisen_parameter": 1.1, "slope_cm-1_per_GPa": 3.2, "kinetic_energy_and_motion": "O 44%, Ca 29%, Ga 26%"}, {"frequency_cm-1": 303, "symmetry": "B1", "allowed_in": "Raman and infrared", "gruneisen_parameter": 1.21, "slope_cm-1_per_GPa": 3.5, "kinetic_energy_and_motion": "O 55%, Ga 25%, Ca 20%"}, {"frequency_cm-1": 309, "symmetry": "B2", "allowed_in": "Raman and infrared", "gruneisen_parameter": 0.81, "slope_cm-1_per_GPa": 2.4, "kinetic_energy_and_motion": "O 54%, Ca 31%"}, {"frequency_cm-1": 311, "symmetry": "A1", "allowed_in": "Raman and infrared", "gruneisen_parameter": 0.92, "slope_cm-1_per_GPa": 2.7, "kinetic_energy_and_motion": "O 43%, Ca 42%, Ga 15%"}, {"frequency_cm-1": 313, "symmetry": "A2", "allowed_in": "Raman", "gruneisen_parameter": 1.15, "slope_cm-1_per_GPa": 3.4, "kinetic_energy_and_motion": "O 79%"}, {"frequency_cm-1": 318, "symmetry": "A2", "allowed_in": "Raman", "gruneisen_parameter": 0.91, "slope_cm-1_per_GPa": 2.7, "kinetic_energy_and_motion": "O 77%"}, {"frequency_cm-1": 318, "symmetry": "B1", "allowed_in": "Raman and infrared", "gruneisen_parameter": 0.94, "slope_cm-1_per_GPa": 2.8, "kinetic_energy_and_motion": "O 80%"}, {"frequency_cm-1": 324, "symmetry": "B1", "allowed_in": "Raman and infrared", "gruneisen_parameter": 0.64, "slope_cm-1_per_GPa": 2.0, "kinetic_energy_and_motion": "O 63%, Ca 21%, Ga 16%"}, {"frequency_cm-1": 327, "symmetry": "B2", "allowed_in": "Raman and infrared", "gruneisen_parameter": 0.91, "slope_cm-1_per_GPa": 2.8, "kinetic_energy_and_motion": "O 47%, Ca 43%"}, {"frequency_cm-1": 332, "symmetry": "B2", "allowed_in": "Raman and infrared", "gruneisen_parameter": 1.11, "slope_cm-1_per_GPa": 3.5, "kinetic_energy_and_motion": "O 75%, Ca 21%"}, {"frequency_cm-1": 334, "symmetry": "A2", "allowed_in": "Raman", "gruneisen_parameter": 1.35, "slope_cm-1_per_GPa": 4.2, "kinetic_energy_and_motion": "O 60%, Ca 34%"}, {"frequency_cm-1": 334, "symmetry": "A1", "allowed_in": "Raman and infrared", "gruneisen_parameter": 1.07, "slope_cm-1_per_GPa": 3.4, "kinetic_energy_and_motion": "O 66%, Ca 18%, Ga 16%"}, {"frequency_cm-1": 347, "symmetry": "B1", "allowed_in": "Raman and infrared", "gruneisen_parameter": 0.49, "slope_cm-1_per_GPa": 1.6, "kinetic_energy_and_motion": "O 80%, Ca 15%"}, {"frequency_cm-1": 352, "symmetry": "A2", "allowed_in": "Raman", "gruneisen_parameter": 0.44, "slope_cm-1_per_GPa": 1.5, "kinetic_energy_and_motion": "O 59%, Ga 23%, Ca 17%"}, {"frequency_cm-1": 357, "symmetry": "A1", "allowed_in": "Raman and infrared", "gruneisen_parameter": 0.98, "slope_cm-1_per_GPa": 3.3, "kinetic_energy_and_motion": "Ca 49%, O 32%, Ga 19%"}, {"frequency_cm-1": 362, "symmetry": "A1", "allowed_in": "Raman and infrared", "gruneisen_parameter": 1.01, "slope_cm-1_per_GPa": 3.5, "kinetic_energy_and_motion": "O 75%, Ca 16%"}, {"frequency_cm-1": 373, "symmetry": "B2", "allowed_in": "Raman and infrared", "gruneisen_parameter": 0.72, "slope_cm-1_per_GPa": 2.5, "kinetic_energy_and_motion": "O 55%, Ga 28%, Ca 17%"}, {"frequency_cm-1": 375, "symmetry": "B2", "allowed_in": "Raman and infrared", "gruneisen_parameter": 0.92, "slope_cm-1_per_GPa": 3.3, "kinetic_energy_and_motion": "O 63%, Ca 24%"}, {"frequency_cm-1": 377, "symmetry": "B1", "allowed_in": "Raman and infrared", "gruneisen_parameter": 0.99, "slope_cm-1_per_GPa": 3.5, "kinetic_energy_and_motion": "O 75%, Ca 20%"}, {"frequency_cm-1": 378, "symmetry": "A2", "allowed_in": "Raman", "gruneisen_parameter": 0.77, "slope_cm-1_per_GPa": 2.8, "kinetic_energy_and_motion": "O 83%"}, {"frequency_cm-1": 388, "symmetry": "A1", "allowed_in": "Raman and infrared", "gruneisen_parameter": 0.44, "slope_cm-1_per_GPa": 1.6, "kinetic_energy_and_motion": "O 80%, Ga 17%"}, {"frequency_cm-1": 409, "symmetry": "A1", "allowed_in": "Raman and infrared", "gruneisen_parameter": 0.86, "slope_cm-1_per_GPa": 3.3, "kinetic_energy_and_motion": "O 76%"}, {"frequency_cm-1": 415, "symmetry": "A2", "allowed_in": "Raman", "gruneisen_parameter": 0.61, "slope_cm-1_per_GPa": 2.4, "kinetic_energy_and_motion": "O 74%, Ga 16%"}, {"frequency_cm-1": 422, "symmetry": "B1", "allowed_in": "Raman and infrared", "gruneisen_parameter": 0.68, "slope_cm-1_per_GPa": 2.7, "kinetic_energy_and_motion": "O 81%"}, {"frequency_cm-1": 432, "symmetry": "B2", "allowed_in": "Raman and infrared", "gruneisen_parameter": 0.74, "slope_cm-1_per_GPa": 3.0, "kinetic_energy_and_motion": "O 84%"}, {"frequency_cm-1": 455, "symmetry": "B2", "allowed_in": "Raman and infrared", "gruneisen_parameter": 0.74, "slope_cm-1_per_GPa": 3.2, "kinetic_energy_and_motion": "O 78%, Ga 20%"}, {"frequency_cm-1": 455, "symmetry": "A1", "allowed_in": "Raman and infrared", "gruneisen_parameter": 0.81, "slope_cm-1_per_GPa": 3.5, "kinetic_energy_and_motion": "O 83%"}, {"frequency_cm-1": 483, "symmetry": "A1", "allowed_in": "Raman and infrared", "gruneisen_parameter": 1.44, "slope_cm-1_per_GPa": 6.6, "kinetic_energy_and_motion": "O 74%, Ga 25%"}, {"frequency_cm-1": 488, "symmetry": "B2", "allowed_in": "Raman and infrared", "gruneisen_parameter": 1.49, "slope_cm-1_per_GPa": 6.8, "kinetic_energy_and_motion": "O 74%, Ga 25%; stretches Ga–O"}, {"frequency_cm-1": 499, "symmetry": "A2", "allowed_in": "Raman", "gruneisen_parameter": 1.1, "slope_cm-1_per_GPa": 5.2, "kinetic_energy_and_motion": "O 87%; stretches Ga–O"}, {"frequency_cm-1": 500, "symmetry": "A1", "allowed_in": "Raman and infrared", "gruneisen_parameter": 1.22, "slope_cm-1_per_GPa": 5.8, "kinetic_energy_and_motion": "O 89%; stretches Ga–O"}, {"frequency_cm-1": 501, "symmetry": "B2", "allowed_in": "Raman and infrared", "gruneisen_parameter": 1.21, "slope_cm-1_per_GPa": 5.7, "kinetic_energy_and_motion": "O 89%; stretches Ga–O"}, {"frequency_cm-1": 508, "symmetry": "B1", "allowed_in": "Raman and infrared", "gruneisen_parameter": 1.1, "slope_cm-1_per_GPa": 5.2, "kinetic_energy_and_motion": "O 86%; stretches Ga–O"}, {"frequency_cm-1": 518, "symmetry": "A2", "allowed_in": "Raman", "gruneisen_parameter": 1.27, "slope_cm-1_per_GPa": 6.2, "kinetic_energy_and_motion": "O 85%; stretches Ga–O"}, {"frequency_cm-1": 519, "symmetry": "B1", "allowed_in": "Raman and infrared", "gruneisen_parameter": 1.1, "slope_cm-1_per_GPa": 5.4, "kinetic_energy_and_motion": "O 77%, Ga 23%; stretches Ga–O"}, {"frequency_cm-1": 527, "symmetry": "A1", "allowed_in": "Raman and infrared", "gruneisen_parameter": 1.11, "slope_cm-1_per_GPa": 5.5, "kinetic_energy_and_motion": "O 83%; stretches Ga–O"}, {"frequency_cm-1": 527, "symmetry": "A2", "allowed_in": "Raman", "gruneisen_parameter": 1.29, "slope_cm-1_per_GPa": 6.4, "kinetic_energy_and_motion": "O 84%, Ga 15%; stretches Ga–O"}, {"frequency_cm-1": 528, "symmetry": "B2", "allowed_in": "Raman and infrared", "gruneisen_parameter": 1.05, "slope_cm-1_per_GPa": 5.2, "kinetic_energy_and_motion": "O 85%; stretches Ga–O"}, {"frequency_cm-1": 533, "symmetry": "B1", "allowed_in": "Raman and infrared", "gruneisen_parameter": 1.35, "slope_cm-1_per_GPa": 6.8, "kinetic_energy_and_motion": "O 90%; stretches Ga–O"}, {"frequency_cm-1": 537, "symmetry": "A1", "allowed_in": "Raman and infrared", "gruneisen_parameter": 1.09, "slope_cm-1_per_GPa": 5.5, "kinetic_energy_and_motion": "O 75%, Ga 24%; stretches Ga–O"}, {"frequency_cm-1": 539, "symmetry": "B1", "allowed_in": "Raman and infrared", "gruneisen_parameter": 1.15, "slope_cm-1_per_GPa": 5.9, "kinetic_energy_and_motion": "O 82%, Ga 18%; stretches Ga–O"}, {"frequency_cm-1": 543, "symmetry": "A1", "allowed_in": "Raman and infrared", "gruneisen_parameter": 1.13, "slope_cm-1_per_GPa": 5.8, "kinetic_energy_and_motion": "O 81%, Ga 18%; stretches Ga–O"}, {"frequency_cm-1": 553, "symmetry": "B2", "allowed_in": "Raman and infrared", "gruneisen_parameter": 1.2, "slope_cm-1_per_GPa": 6.3, "kinetic_energy_and_motion": "O 84%; stretches Ga–O"}, {"frequency_cm-1": 554, "symmetry": "A2", "allowed_in": "Raman", "gruneisen_parameter": 1.07, "slope_cm-1_per_GPa": 5.6, "kinetic_energy_and_motion": "O 80%, Ga 19%; stretches Ga–O"}, {"frequency_cm-1": 579, "symmetry": "B2", "allowed_in": "Raman and infrared", "gruneisen_parameter": 1.13, "slope_cm-1_per_GPa": 6.2, "kinetic_energy_and_motion": "O 89%; stretches Ga–O"}, {"frequency_cm-1": 579, "symmetry": "A1", "allowed_in": "Raman and infrared", "gruneisen_parameter": 1.13, "slope_cm-1_per_GPa": 6.2, "kinetic_energy_and_motion": "O 88%; stretches Ga–O"}, {"frequency_cm-1": 592, "symmetry": "B2", "allowed_in": "Raman and infrared", "gruneisen_parameter": 0.99, "slope_cm-1_per_GPa": 5.5, "kinetic_energy_and_motion": "O 86%; stretches Ga–O"}, {"frequency_cm-1": 621, "symmetry": "B1", "allowed_in": "Raman and infrared", "gruneisen_parameter": 1.0, "slope_cm-1_per_GPa": 5.9, "kinetic_energy_and_motion": "O 91%; stretches Ga–O"}, {"frequency_cm-1": 623, "symmetry": "A2", "allowed_in": "Raman", "gruneisen_parameter": 1.09, "slope_cm-1_per_GPa": 6.4, "kinetic_energy_and_motion": "O 90%; stretches Ga–O"}, {"frequency_cm-1": 634, "symmetry": "A1", "allowed_in": "Raman and infrared", "gruneisen_parameter": 1.12, "slope_cm-1_per_GPa": 6.7, "kinetic_energy_and_motion": "O 88%; stretches Ga–O"}, {"frequency_cm-1": 642, "symmetry": "A2", "allowed_in": "Raman", "gruneisen_parameter": 1.04, "slope_cm-1_per_GPa": 6.3, "kinetic_energy_and_motion": "O 89%; stretches Ga–O"}, {"frequency_cm-1": 643, "symmetry": "B1", "allowed_in": "Raman and infrared", "gruneisen_parameter": 1.02, "slope_cm-1_per_GPa": 6.2, "kinetic_energy_and_motion": "O 87%; stretches Ga–O"}, {"frequency_cm-1": 646, "symmetry": "B2", "allowed_in": "Raman and infrared", "gruneisen_parameter": 1.22, "slope_cm-1_per_GPa": 7.4, "kinetic_energy_and_motion": "O 89%; stretches Ga–O"}, {"frequency_cm-1": 647, "symmetry": "A1", "allowed_in": "Raman and infrared", "gruneisen_parameter": 1.01, "slope_cm-1_per_GPa": 6.2, "kinetic_energy_and_motion": "O 89%; stretches Ga–O"}, {"frequency_cm-1": 648, "symmetry": "A2", "allowed_in": "Raman", "gruneisen_parameter": 0.89, "slope_cm-1_per_GPa": 5.4, "kinetic_energy_and_motion": "O 86%; stretches Ga–O"}, {"frequency_cm-1": 654, "symmetry": "B2", "allowed_in": "Raman and infrared", "gruneisen_parameter": 0.98, "slope_cm-1_per_GPa": 6.0, "kinetic_energy_and_motion": "O 85%; stretches Ga–O"}, {"frequency_cm-1": 658, "symmetry": "B1", "allowed_in": "Raman and infrared", "gruneisen_parameter": 0.93, "slope_cm-1_per_GPa": 5.8, "kinetic_energy_and_motion": "O 88%; stretches Ga–O"}, {"frequency_cm-1": 662, "symmetry": "A1", "allowed_in": "Raman and infrared", "gruneisen_parameter": 0.95, "slope_cm-1_per_GPa": 6.0, "kinetic_energy_and_motion": "O 89%; stretches Ga–O"}, {"frequency_cm-1": 670, "symmetry": "B1", "allowed_in": "Raman and infrared", "gruneisen_parameter": 1.15, "slope_cm-1_per_GPa": 7.3, "kinetic_energy_and_motion": "O 89%; stretches Ga–O"}, {"frequency_cm-1": 676, "symmetry": "A2", "allowed_in": "Raman", "gruneisen_parameter": 1.12, "slope_cm-1_per_GPa": 7.1, "kinetic_energy_and_motion": "O 91%; stretches Ga–O"}, {"frequency_cm-1": 676, "symmetry": "A1", "allowed_in": "Raman and infrared", "gruneisen_parameter": 0.87, "slope_cm-1_per_GPa": 5.6, "kinetic_energy_and_motion": "O 90%; stretches Ga–O"}, {"frequency_cm-1": 681, "symmetry": "B2", "allowed_in": "Raman and infrared", "gruneisen_parameter": 0.83, "slope_cm-1_per_GPa": 5.3, "kinetic_energy_and_motion": "O 87%; stretches Ga–O"}, {"frequency_cm-1": 702, "symmetry": "B2", "allowed_in": "Raman and infrared", "gruneisen_parameter": 1.07, "slope_cm-1_per_GPa": 7.1, "kinetic_energy_and_motion": "O 87%; stretches Ga–O"}, {"frequency_cm-1": 716, "symmetry": "A1", "allowed_in": "Raman and infrared", "gruneisen_parameter": 1.06, "slope_cm-1_per_GPa": 7.1, "kinetic_energy_and_motion": "O 95%; stretches Ga–O"}, {"frequency_cm-1": 723, "symmetry": "A2", "allowed_in": "Raman", "gruneisen_parameter": 0.72, "slope_cm-1_per_GPa": 4.9, "kinetic_energy_and_motion": "O 93%; stretches Ga–O"}, {"frequency_cm-1": 726, "symmetry": "B1", "allowed_in": "Raman and infrared", "gruneisen_parameter": 0.75, "slope_cm-1_per_GPa": 5.1, "kinetic_energy_and_motion": "O 92%; stretches Ga–O"}, {"frequency_cm-1": 727, "symmetry": "B2", "allowed_in": "Raman and infrared", "gruneisen_parameter": 0.87, "slope_cm-1_per_GPa": 5.9, "kinetic_energy_and_motion": "O 89%; stretches Ga–O"}, {"frequency_cm-1": 749, "symmetry": "A1", "allowed_in": "Raman and infrared", "gruneisen_parameter": 0.78, "slope_cm-1_per_GPa": 5.5, "kinetic_energy_and_motion": "O 94%; stretches Ga–O"}, {"frequency_cm-1": 750, "symmetry": "B2", "allowed_in": "Raman and infrared", "gruneisen_parameter": 0.89, "slope_cm-1_per_GPa": 6.3, "kinetic_energy_and_motion": "O 94%; stretches Ga–O"}, {"frequency_cm-1": 763, "symmetry": "B2", "allowed_in": "Raman and infrared", "gruneisen_parameter": 0.68, "slope_cm-1_per_GPa": 4.9, "kinetic_energy_and_motion": "O 93%; stretches Ga–O"}, {"frequency_cm-1": 764, "symmetry": "A1", "allowed_in": "Raman and infrared", "gruneisen_parameter": 0.83, "slope_cm-1_per_GPa": 6.0, "kinetic_energy_and_motion": "O 93%; stretches Ga–O"}, {"frequency_cm-1": 786, "symmetry": "A2", "allowed_in": "Raman", "gruneisen_parameter": 1.04, "slope_cm-1_per_GPa": 7.7, "kinetic_energy_and_motion": "O 93%; stretches Ga–O"}, {"frequency_cm-1": 786, "symmetry": "B1", "allowed_in": "Raman and infrared", "gruneisen_parameter": 1.03, "slope_cm-1_per_GPa": 7.6, "kinetic_energy_and_motion": "O 93%; stretches Ga–O"}], "bulk_modulus_GPa": 106, "percent_change_of_axes_for_1_percent_of_volume": {"a": 0.33, "b": 0.33, "c": 0.34}}, "structure": {"cell": {"a": 11.49, "b": 11.269, "c": 10.473}, "sites": [["Ca", "4a", 0, 0.0268, 0], ["Ca", "8b", 0.1427, 0.316, 0.0452], ["Ca", "8b", 0.1586, 0.3999, 0.4974], ["Ga", "4a", 0, 0.1997, 0.3049], ["Ga", "4a", 0, 0.4997, 0.2799], ["Ga", "8b", 0.1437, 0.1453, 0.7371], ["Ga", "8b", 0.244, 0.097, 0.2687], ["O", "4a", 0, 0.1129, 0.6723], ["O", "4a", 0, 0.2005, 0.1314], ["O", "4a", 0, 0.3534, 0.3672], ["O", "4a", 0, 0.4884, 0.1082], ["O", "8b", 0.1253, 0.1245, 0.3794], ["O", "8b", 0.1263, 0.4342, 0.8665], ["O", "8b", 0.1608, 0.1494, 0.9096], ["O", "8b", 0.2138, 0.2781, 0.6626], ["O", "8b", 0.2346, 0.028, 0.654]], "relaxed_in": "r²SCAN", "starting_structure": "a calculated one from the Materials Project"}, "ground_state": {"method": "r²SCAN", "program": "dft", "energy_above_hull_meV_per_atom": 2, "magnetic_order": "none"}, "notes_on_the_results": {"notes": ["A separate calculation of its harmonic spectrum, by frozen waves, found no imaginary mode at its own wavevectors."]}, "run_times": {"this_property": ["r²SCAN relaxation in a fixed cell, 6 runs (50 atoms, 72 k-points): from 61 s (3 steps) to 82 s (4 steps) on 16 vCPUs (AMD EPYC), summing to 7.2 min.", "r²SCAN DFPT Γ-point phonons with their ground state, 3 runs (50 atoms, 16 k-points): 3.5 to 4.7 min each on 16 vCPUs (AMD EPYC), summing to 12 min.", "Together these used 5.0 vCPU-hours."]}}